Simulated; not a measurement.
{"formula": "NiPtZn3Sn2", "space_group": "P6_3/mmc", "property": "dilute substitutional solute", "of": {"solute": "Si"}, "method": {"name": "r²SCAN supercell, relaxed in a fixed cell and corrected for its strain", "program": "dft", "known_error": "In pure non-magnetic metals, plain r²SCAN missed 22 measured heats of solution by 0.13 eV on average and up to 0.5, 32 changes of volume by 0.6 Å³ and up to 3.8, with transition metals' the worst, and 18 bindings with a vacancy by 0.07 eV and up to 0.2, and all three heats at saturation were 0.3 to 0.7 eV too high; no compound was checked."}, "notes": ["One atom of Si took the place of one of Zn or Sn or Pt or Ni in a supercell of 98 atoms that repeats every 11.2 Å, and the atoms were relaxed in the fixed cell. Each of five unlike sites was calculated.", "An element's sites are numbered in the order in which the structure lists them.", "The values leave out spin–orbit coupling."], "structure": {"cell": {"a": 4.224, "c": 15.436}, "sites": [["Ni", "2c", "1/3", "2/3", 0.25], ["Pt", "2a", 0, 0, 0], ["Zn", "2d", "1/3", "2/3", 0.75], ["Zn", "4e", 0, 0, 0.1716], ["Sn", "4f", "1/3", "2/3", 0.0797]], "relaxed_in": "r²SCAN", "starting_structure": "a calculated one, made by putting other elements into a structure from the Materials Project or the Crystallography Open Database and relaxing it with the learned potential PET-OMat"}, "values": {"replaces": "Zn", "site": ["Zn", "2d", "1/3", "2/3", 0.75], "heat_of_solution_from_its_element_eV": -0.07, "chemical_potential_of_the_replaced_atom_for_that_heat_from_its_element_eV": -0.17, "heat_of_solution_at_saturation_eV": 0.6, "change_of_volume_Å3_per_solute_atom": -0.3}, "ground_state": {"method": "r²SCAN", "program": "dft", "energy_above_hull_meV_per_atom": 7, "magnetic_order": "none"}, "notes_on_the_results": {"notes": ["Its heat of solution on Zn1 is −0.07 eV, counted from Si (space group Fd-3m), so dissolving it gives off heat. That is for the growth of the host that favours the solute most, with a chemical potential, counted from the element at 0 K, of −0.17 eV for Zn, in equilibrium with solid Ni₂Zn₃Sn₂ (structure by analogy) and solid NiSn. The heat would be 0.14 eV on Sn, 0.47 eV on Zn2, 1.07 eV on Pt and 1.16 eV on Ni, in the growth that favours each. So those differences needn't be site preferences. The Si prefers the site of Zn1 to that of Sn by 0.18 eV where the host is grown poorest in Zn, the site of Zn1 to that of Sn by 0.19 eV where it is poorest in Sn, and the site of Zn1 to that of Sn by 0.23 eV where it is poorest in Pt or Ni. At saturation the heat on Zn1 is 0.60 eV, with chemical potentials, counted from the elements at 0 K, of −0.62 eV for Si and −0.13 eV for Zn, in equilibrium with elemental Sn, solid Ni₂Zn₃Sn₂ (structure by analogy), solid Ni₂Zn₃Si from the Materials Project and solid Ni₂Si from the Materials Project. That heat depends on how stable solid Ni₂Zn₃Sn₂ really is, for which only a predicted structure was used. The higher the heat at saturation, the less dissolves.", "With the Si on Zn1, relaxing moves the nearest atoms: 3 Ni by 0.18 Å inwards; 6 Zn by 0.03 Å outwards. The Si stays on the site, and as nearest neighbours has 3 Ni at 2.26 Å and 6 Zn at 2.76 Å. By the cell's stress and the host's bulk modulus, each atom of Si would shrink the crystal by 0.3 Å³, or 2% of a mean atom's volume. This state has no moments, and no run started with one on the solute.", "On Sn the Si would change the volume by −9.4 Å³, and has 1 Ni at 2.44 Å, 3 Pt at 2.55 Å and 3 Zn at 2.71 Å. On Zn2 it would change the volume by +0.0 Å³, and has 4 Zn at 2.43 to 2.77 Å, 3 Ni at 2.53 Å, 1 Pt at 2.55 Å and 3 Sn at 2.92 Å. On Pt it would change the volume by +3.4 Å³, and has 2 Zn at 2.65 Å and 6 Sn at 2.79 Å. On Ni it would change the volume by +10.9 Å³, and has 9 Zn at 2.50 to 2.83 Å and 2 Sn at 2.80 Å.", "No site between the atoms was calculated. Each cell was relaxed again after the Si had been pushed 0.3 Å off its place, so that no symmetry could hold it. That gained no more than 0.02 eV. A lower form may still have been missed. Zero-point motion and the entropy of vibrations are left out."]}, "run_times": {"this_property": ["Choice of a supercell: 2 s on 16 vCPUs (AMD EPYC).", "r²SCAN single point, 13 runs: from 11 s (14 atoms, 756 k-points) to 10 min (98 atoms, 108 k-points) on 16 vCPUs (Intel Xeon), summing to 51 min.", "r²SCAN relaxation in a fixed cell, 15 runs (98 atoms, 18 k-points): from 53 s (4 steps) to 8.1 min (5 steps) on 16 vCPUs, summing to 53 min.", "Together these used 28 vCPU-hours.", "Its runs, timed or not, include those on the perfect crystal, but not any shared ones behind its elements' energies and its competing phases."]}}